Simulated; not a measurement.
{"formula": "SmGaSb2", "space_group": "C222_1", "property": "optical response and colour of a metal", "method": {"name": "r²SCAN+rVV10", "program": "our DFT code", "known_error": "In our tests on 21 metals, its reflectance near 633 nm missed the measured one by 4 percentage points in the median, but by 19 to 28 in copper, TiN and AuAl₂, and in an earlier test by 38 in VN."}, "notes": ["The spectrum is that of independent particles, without local fields or spin–orbit coupling. The free electrons' damping isn't calculated, but taken as 0.1 eV. The transitions between bands are smeared by 0.1 eV, and their lifetimes, which would smooth peaks and dips, are left out.", "A reflectance is a flat surface's at normal incidence, and the colour is that of its mirror reflection in daylight. They and ε are means over polarisations. The film is free-standing and has that mean ε, and the sunlight is AM1.5G. The sphere is far smaller than the wavelength, and a value for a range is a mean over photon energy. The dip is the lowest clear local minimum from 390 to 750 nm, and its place is only rough.", "The 4f electrons of Sm are held in the core, so every transition from or to them is missing.", "The lowest plasmon is taken as the first energy at which ε₁ rises through zero with an ε₂ under 2, or under 5 if that zero is sharp. The strongest peak of energy loss can lie far higher. Over 8 eV ε₁ often grazes zero, so the plasmon can be many eV wide, and another zero could have counted. Its energy hasn't been tested against measurement.", "The remaining notes are on the crystal's structure and ground state.", "Sm is calculated as trivalent, with its 4f electrons held in the core, so their moment and levels are left out. Its PAW file is pslibrary's, regenerated with an added f projector that was set by agreement with VASP.", "The ground state's values with spin–orbit coupling are our DFT code's without it, plus the changes that VASP finds in r²SCAN, since our DFT code can't add it with our PAW files that hold 4f electrons in the core."], "values": {"unscreened_plasma_energy_of_free_electrons_eV": 3.42, "least_unscreened_plasma_energy_over_polarisations_eV": 1.17, "polarisation_of_plasmon_and_onset": "along c", "lowest_plasmon_eV": 15.03, "interband_onset_eV": null, "reflectance_percent": {"450 nm": 51, "550 nm": 50, "633 nm": 51, "650 nm": 53}, "permittivity_at_633_nm": {"ε1": 6.6, "ε2": 17}, "dip_in_reflectance": {"wavelength_nm": 600, "reflectance_percent": 49}, "interband_ε2": {"0.5 eV": 25, "0.75 eV": 24, "1 eV": 30, "1.25 eV": 19, "1.5 eV": 17, "2 eV": 17, "3 eV": 18, "5 eV": 8.9}, "colour_CIELAB": {"L*": 76, "a*": 0, "b*": -1, "C*": 1}, "sunlight_absorbed_by_an_opaque_piece_percent": 46, "daylight_through_a_10_nm_film_percent": 23, "width_of_hyperbolic_range_eV": 0.28, "absorption_of_a_small_sphere_in_water_um2_per_um3": {"400 to 700 nm": 11, "700 to 1350 nm": 4.5}, "mean_interband_ε2_from_800_to_2500_nm": 23}, "structure": {"cell": {"a": 4.28, "b": 22.235, "c": 4.34}, "sites": [["Sm", "4b", 0, 0.1373, 0.25], ["Ga", "4a", 0.1522, 0, 0], ["Sb", "4b", 0, 0.4094, 0.25], ["Sb", "4b", 0, 0.7505, 0.25]], "relaxed_in": "r²SCAN+rVV10", "starting_structure": "a measured one from the Crystallography Open Database"}, "ground_state": {"method": "r²SCAN+rVV10", "program": "our DFT code", "energy_above_hull_meV_per_atom": 55, "magnetic_order_without_4f_moments": "none"}, "notes_on_the_results": {"notes": ["The free electrons' plasma energy is 3.42 eV (4.1 along a, 1.2 along b and 4.1 along c). The plasmon is given for light polarised along c, where the crystal conducts best. That polarisation's ε₁ first rises through zero at 0.74 eV, but with an ε₂ of 35 that is too damped to count as a plasmon. The lowest zero that is sharp, or has little loss, is the plasmon at 15.03 eV.", "Up to 8 eV, the mean ε₂ of the transitions between bands has a local peak of 32 at 0.9 eV. For light polarised along c, the ε₂ of the transitions between bands is already over 1 at 0.3 eV, the lowest energy that is looked at, so no onset is given. A clear window, in which it stays under 1 just above the plasmon, is looked for only where the plasmon lies under 5 eV.", "At 633 nm, by axis, ε is −0.30 + 17i along a, 22 + 15i along b and −2.1 + 19i along c. Depending on the polarisation, it reflects 51% along a, 48% along b and 55% along c, a contrast of 7 points.", "The absorption of a small sphere of it in water has no strong, clear peak between 0.5 and 5 eV, but rises to 58 μm² per μm³ by 5 eV. The sphere's plasmon needs ε₁ near −3.5 and a small ε₂.", "From 0.33 eV to 0.61 eV the crystal is hyperbolic: ε₁ is negative for one polarisation and positive for another, and in both larger in size than ε₂. The loss matters least at 0.44 eV, where ε is −97 + 63i along a, 19 + 12i along b and −85 + 56i along c. Its lower end is set by the positive ε₁, and just beyond it ε is 14 + 15i along b. Its upper end is set by the negative ε₁, and just beyond it ε is −32 + 33i along a."]}, "run_times": {"this_property": ["Our DFT code, r²SCAN+rVV10 single point with independent-particle optics (8 atoms, 280 k-points, 68 empty bands): 44 min on 4 vCPUs (AMD EPYC)."]}}